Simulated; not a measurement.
{"formula": "BiScTe3", "space_group": "R3m", "property": "point defect", "of": {"defect": "Sn on Bi's site"}, "method": {"name": "r²SCAN+rVV10 supercell at one k-point, searched from several starting structures in PBEsol, corrected for its size, and set against HSE06's band edges", "program": "VASP 6.6.1, with our DFT code for the band edges and the permittivity, and pydefect 0.10.1 for the correction", "known_error": "Twenty donors' levels were 0.15 eV from measured ones on average, but the seven deeper than 0.1 eV were 0.4 off and the worst 1.4; formation energies were 0.5 eV off for Schottky and Frenkel pairs, nearly all in halides, and a like calculation of neutral oxygen vacancies was 0.8 eV off."}, "notes": ["Charges from +1 to −1 were calculated, in a supercell of 50 atoms whose images lie 11.2 Å apart. There, at one mean-value k-point, away from Γ, VASP relaxed eight defect structures with PBEsol, and then, with r²SCAN+rVV10, the best at each charge that the defect held. A relaxation stops, often at its first step in the second functional, once it is predicted to gain under 4 meV more in the first or 8 meV in the second, and that gain is counted. One that runs out of steps may have up to 50 meV left. The size correction (after Kumagai and Oba) uses a static permittivity of 17 to 43 by axis.", "Only the nearest neighbours are listed, so longer bonds may be left out.", "The remaining notes are on the crystal's structure and ground state.", "Without spin–orbit coupling, the gap in r²SCAN+rVV10 of a compound of Pb, Bi or Po can be far wider than the real one, as it is in PbTe and Bi₂Te₃.", "With spin–orbit coupling a gap in r²SCAN+rVV10 is usually too narrow, so it needn't be nearer the real one than the gap without."], "values": {"host_band_gap_eV": 1.29, "stable_charges": [0, -1], "transition_levels": [{"charges": "0/-1", "above_valence_band_eV": 0.01, "below_conduction_band_eV": 1.28, "kind": "shallow acceptor"}], "formation_energy_with_fermi_level_at_valence_band_top_eV": {"0": 0.17, "-1": 0.18}, "formation_energy_with_fermi_level_in_mid_gap_eV": -0.46, "growth_for_these_energies": {"favours_the_defect": "most", "chemical_potentials_from_elements_at_0_K_eV": {"Sn": -0.63, "Bi": -0.67}, "in_equilibrium_with": ["the phases into which the crystal would decompose, in its place", "elemental Te", "solid Bi₂Te₃ from the Materials Project", "solid Bi₆SnTe₁₀ (structure by analogy)"]}}, "structure": {"cell": {"a": 4.248, "c": 30.965}, "sites": [["Bi", "3a", 0, 0, 0], ["Sc", "3a", 0, 0, 0.2038], ["Te", "3a", 0, 0, 0.3895], ["Te", "3a", 0, 0, 0.5946], ["Te", "3a", 0, 0, 0.8221]], "relaxed_in": "r²SCAN+rVV10", "starting_structure": "a calculated one, made by putting other elements into a structure from the Materials Project or the Crystallography Open Database and relaxing it with the learned potential PET-OMat"}, "ground_state": {"method": "r²SCAN+rVV10", "program": "our DFT code", "energy_above_hull_meV_per_atom": 23, "magnetic_order": "none"}, "notes_on_the_results": {"notes": ["Aligned by the mean electrostatic potential, HSE06's valence-band top lies 0.11 eV below r²SCAN+rVV10's, and its conduction-band bottom 0.17 eV above r²SCAN+rVV10's, whose gap is 1.01 eV with the supercell's settings. Spin–orbit coupling is left out, and may narrow that gap by up to about 1 eV. Unless it is said below, a deep level stays put while those edges move, so its depth changes by that edge's shift.", "The level (0/−1) is shallow: no deeper state of its hole was found by a search that began in PBEsol, and a hydrogen-like model with a calculated band mass of 0.59 free-electron masses binds it by under 0.01 eV.", "At a charge of −1, it has 6 Te at 3.00 to 3.31 Å, where Bi had 6 Te at 3.01 to 3.32 Å.", "These energies put the crystal 23 meV per atom above its competing phases of other formulas, which is within the functional's error, so it is taken as level with them, which narrows the chemical potentials' range or fixes them.", "With the Fermi level less than 1.11 eV below the conduction-band bottom its energy is below zero, so it would form until it had pushed the Fermi level back."]}, "run_times": {"this_property": ["Our DFT code, r²SCAN single point, 2 runs (5 atoms): 5 s (64 k-points) and 17 s (338 k-points) on 4 vCPUs (Intel Xeon).", "Our DFT code, r²SCAN single point with band energies, 5 runs (5 atoms): from 4 s (121 k-points, bands at 4 k-points) to 8 s (64 k-points, bands at 49 k-points) on 4 vCPUs, summing to 30 s.", "Our DFT code, HSE06 single point with band energies (5 atoms, 100 k-points, bands at 3 k-points): 93 s on 16 vCPUs (AMD EPYC).", "Our DFT code, r²SCAN DFPT Γ-point phonons, permittivity and Born charges with their ground state (5 atoms, 169 k-points, further k-points of its own for the field's response): 38 s on 16 vCPUs (AMD EPYC).", "pydefect, finite-size charge corrections, 7 runs: 2 to 3 s each on 4 vCPUs (AMD EPYC), summing to 17 s.", "Its runs, timed or not, include those on the perfect crystal, and any on an element, but not those behind its hull of competing phases."]}}